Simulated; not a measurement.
{"formula": "TlLa(SO4)2", "space_group": "R-3m", "property": "effective masses", "method": {"name": "r²SCAN without spin–orbit coupling or phonons, as the bare bands' conductivity masses, averaged over each edge's carriers at 300 K", "program": "The DFT code and BoltzTraP2 26.3.1"}, "notes": ["A carrier's mass is the harmonic mean over directions.", "The distance to the next band is the least at one k-point, among the states within 0.1 eV of the edge.", "Spin–orbit coupling on its heavy atoms can change the masses markedly.", "Values are capped at 50 mₑ. A heavier mass is only rough, and the interpolation's noise can make it far too light.", "Coordinates of k are in the reciprocal axes of the conventional cell.", "The remaining notes are on the crystal's structure and ground state.", "The gap in r²SCAN is typically 20 to 30% too narrow, by our tests."], "caution": "Some of these results are doubtful; see the notes after them.", "structure": {"cell": {"a": 5.288, "c": 21.415}, "sites": [["Tl", "3a", 0, 0, 0], ["La", "3b", 0, 0, 0.5], ["S", "6c", 0, 0, 0.2324], ["O", "6c", 0, 0, 0.1627], ["O", "18h", 0.1527, 0.8473, 0.2549]], "relaxed_in": "r²SCAN", "starting_structure": "a calculated one, made by putting other elements into a structure from the Materials Project or the Crystallography Open Database and relaxing it with the learned potential PET-OMat"}, "values": {"electron_mass_mₑ": "over 50", "electron_masses_by_direction_mₑ": {"in the ab plane": "over 50", "along c": "over 50"}, "electron_density_of_states_mass_mₑ": 48, "effective_density_of_conduction_states_at_300_K_per_cm3": 8.4e+21, "conduction_bottom_at": "near k = (0.33, 0.33, 0)", "distance_to_the_next_conduction_band_eV": 0.0, "hole_mass_mₑ": 2.9, "hole_masses_by_direction_mₑ": {"in the ab plane": 2.0, "along c": 47}, "hole_density_of_states_mass_mₑ": 4.3, "effective_density_of_valence_states_at_300_K_per_cm3": 2.2e+20, "valence_top_at": "Γ", "distance_to_the_next_valence_band_eV": 0.01}, "ground_state": {"method": "r²SCAN", "program": "dft", "energy_above_hull_meV_per_atom": 6, "magnetic_order": "none"}, "notes_on_the_results": {"notes": ["Electrons, whose edge lies at a point near k = (0.33, 0.33, 0): 120 mₑ in the ab plane and 7300 along c, with a harmonic mean of 190. Their density-of-states mass, with all bands and valleys, is 48.2 mₑ. At the edge's own wavevector, the next band lies 0.09 eV higher. Among the states within 0.1 eV of the edge, that vertical distance falls to zero.", "HSE06 puts the conduction bottom at zone-boundary point k = (0, 0, 1.5), so the electrons' masses may differ from these.", "With spin–orbit coupling the conduction bottom is at Γ, so the electrons' masses may differ from these.", "The remaining notes are on the crystal's structure and ground state.", "The crystal lies 6 meV per atom above another structure of this formula, one built by analogy with a form of TlBiS₂O₈, in space group C2/c."], "on_the_method": {"known_error": "We have no test on bands as narrow as its electrons', whose masses depend strongly on the functional, and whose real carriers often hop as small polarons."}}, "run_times": {"this_property": ["r²SCAN single point with band energies, 4 runs (12 atoms, 108 k-points): from 5 s (bands at 3 k-points) to 16 s (bands at 84 k-points) on 4 vCPUs, summing to 41 s.", "r²SCAN single point with band energies, 2 runs (12 atoms, 108 k-points, bands at 320 k-points): 12 to 17 s each on 16 vCPUs.", "BoltzTraP2, band interpolation and Boltzmann transport (12 atoms, 11 bands, 87 irreducible k-points): 8 s on 4 vCPUs (Intel Xeon).", "Together these used 11 vCPU-minutes."]}}